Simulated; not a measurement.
{"formula": "NaBa3Gd3Si6O20", "space_group": "Ama2", "property": "Mössbauer parameters", "of": {"nucleus": "155Gd"}, "method": {"name": "r²SCAN", "program": "dft", "known_error": "In our tests its isomer shifts missed 17 measured ones by 0.02 mm/s on average, of a range of 0.7."}, "notes": ["The parameters are for atoms at rest. Velocities are for the γ ray of 86.5 keV. The coupling is eQVzz, for the ground level's tabulated quadrupole moment Q of +1270 mb (Stone, IAEA, INDC(NDS)-0833, 2021). A site's number counts its element's sites in the structure's order.", "The isomer shift is against a source in SmPd₃, from the density at the nucleus by a straight line that is fitted to the measured shifts of 17 sites. Thirteen of those sites are in closely related silicides, and none is in an oxide. In our tests on three metals, Vzz was 0.4 to 1.6 times the measured one.", "Spin–orbit coupling is left out, which can move the gradients at and beside Gd. In our tests it moved some heavy elements' by next to nothing, and Bi's in Bi₂Se₃ by over half.", "The gradients are those of the magnetic state, whose order, uneven filling of the orbitals or slight distortion can give a site a gradient or an asymmetry that the structure's symmetry forbids.", "Where the asymmetry is near 1, the signs and Vzz's axis say little.", "The remaining notes are on the crystal's structure and ground state.", "The gap in r²SCAN is typically 20 to 30% too narrow, by our tests.", "r²SCAN can choose the wrong magnetic order, or give one to a crystal that really has none."], "caution": "The crystal's structure or ground state is in some doubt; see the notes after the results.", "values": {"sites": {"Gd1": {"isomer_shift_mm_per_s": 0.58, "quadrupole_coupling_mm_per_s": -8.78, "Vzz_1e21_V_per_m2": -19.9, "asymmetry": 0.12, "Vzz_axis": "at 27° to its shortest bond (to O)"}, "Gd2": {"isomer_shift_mm_per_s": 0.53, "quadrupole_coupling_mm_per_s": 4.16, "Vzz_1e21_V_per_m2": 9.44, "asymmetry": 0.99}}, "mean_isomer_shift_mm_per_s": 0.55}, "structure": {"cell": {"a": 14.76, "b": 23.902, "c": 5.546}, "sites": [["Na", "4b", 0.25, 0.1116, 0], ["Ba", "4b", 0.25, 0.4185, 0.0719], ["Ba", "8c", 0.1135, 0.2565, 0.0719], ["Gd", "4a", 0, 0, 0.6474], ["Gd", "8c", 0.0311, 0.3899, 0.6462], ["Si", "4b", 0.25, 0.189, 0.5502], ["Si", "4b", 0.25, 0.3198, 0.6028], ["Si", "8c", 0.057, 0.1506, 0.6069], ["Si", "8c", 0.1397, 0.4999, 0.5828], ["O", "4b", 0.25, 0.0137, 0.0848], ["O", "4b", 0.25, 0.1894, 0.2647], ["O", "4b", 0.25, 0.2513, 0.6787], ["O", "4b", 0.25, 0.3229, 0.3136], ["O", "8c", 0.001, 0.1718, 0.8401], ["O", "8c", 0.0319, 0.1889, 0.3744], ["O", "8c", 0.0336, 0.0882, 0.517], ["O", "8c", 0.0858, 0.0549, -0.0032], ["O", "8c", 0.1085, 0.4738, 0.8393], ["O", "8c", 0.1163, 0.4516, 0.3823], ["O", "8c", 0.162, 0.3452, 0.7413], ["O", "8c", 0.165, 0.157, 0.6803]], "relaxed_in": "r²SCAN", "starting_structure": "a calculated one from the Materials Project"}, "ground_state": {"method": "r²SCAN", "program": "dft", "energy_above_hull_meV_per_atom": 0, "magnetic_order": "antiferromagnetic", "kind_of_order_is_decided_in_this_method": false}, "notes_on_the_results": {"notes": ["At Gd2 the asymmetry is so near 1 that the quadrupole coupling and Vzz have no sign.", "No hyperfine field is given, since in our tests at Eu and Gd its contact part was 3 to 8 times the whole measured field.", "The remaining notes are on the crystal's structure and ground state.", "The magnetic order is undecided, since the lowest states are too close to rank with confidence."]}, "run_times": {"this_property": ["r²SCAN single point with electric field gradients (66 atoms, 40 k-points, spin-polarised): 4.9 min on 16 vCPUs (AMD EPYC)."]}}